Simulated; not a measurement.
{"formula": "La3Ni2O7", "space_group": "Cmcm", "property": "surface energy and band edges", "of": {"face": "(2 0 1)", "termination": "Ni, with La at 0.25 Å and 2 O at 0.51 Å beneath it as cut"}, "method": {"name": "r²SCAN on a slab", "program": "dft", "known_error": "Magnets with a gap are untested, and on ten faces of other crystals ionisation energies were on average 0.8 eV too low in r²SCAN and 0.4 eV off in HSE06, and up to 1.7 and 1.1 too low."}, "notes": ["The slab was started in the crystal's magnetic order, and no other was tried at the face.", "The band edges are the crystal's own, and leave out the face's states in the gap.", "The moments are sizes, for each element's outermost atoms, however deep those lie. Each is within a sphere whose radius is about 0.4 of its atom's shortest bond, so a change in that bond at the face changes the value by that alone.", "The cut breaks 22.1 La–O (2.45 to 2.95 Å) and 9.5 Ni–O (1.89 to 2.28 Å) bonds per nm², for the two new faces together.", "The slab's atoms weren't shaken in DFT, so any distortion that orders the orbitals at the face may have been missed. In our tests with a U on six faces whose ions have a choice of orbitals, shaking lowered two surface energies, by 12 and 23%.", "The slab is bare and stoichiometric. A learned potential (PET-OMat) chose its cut and starting positions, from which r²SCAN relaxed it, with its middle held. A reconstruction may have been missed.", "The remaining notes are on the crystal's structure and ground state.", "r²SCAN can choose the wrong magnetic order, or give one to a crystal that really has none."], "caution": "Some of these results are doubtful; see the notes after them.", "values": {"surface_energy_J_per_m2": 1.28, "ionisation_energy_eV": 3.62, "electron_affinity_eV": 3.2, "gap_at_face_eV": 0.26, "empty_surface_states_below_conduction_bottom_eV": 0.16, "tensile_surface_stress_averaged_over_directions_N_per_m": 0.2, "outer_atoms_move_out_from_slab_middle_A": {"Ni": -0.32}, "moment_within_spheres_of_topmost_atoms_μB": {"Ni": 1.29}, "their_moment_within_spheres_in_the_crystal_μB": {"Ni": 1.07}}, "structure": {"cell": {"a": 20.506, "b": 5.467, "c": 5.38}, "sites": [["La", "4c", 0, 0.2485, 0.25], ["La", "8g", 0.18, 0.2396, 0.25], ["Ni", "8g", 0.0962, 0.7466, 0.25], ["O", "4c", 0, 0.691, 0.25], ["O", "8e", 0.0871, 0, 0], ["O", "8e", 0.392, 0, 0], ["O", "8g", 0.2044, 0.7933, 0.25]], "relaxed_in": "r²SCAN", "starting_structure": "a measured one from the Crystallography Open Database", "slab": {"atoms": 240, "thickness_A": 23.8, "surface_cell": {"a": 10.93, "b": 11.91, "gamma": 103.6}}}, "ground_state": {"method": "r²SCAN", "program": "dft", "energy_above_hull_meV_per_atom": 0, "magnetic_order": "antiferromagnetic"}, "notes_on_the_results": {"notes": ["HSE06 wasn't run on this slab, and so gives no band edges, but it gives the crystal a gap of 1.37 eV.", "The surface stress isn't converged with thickness: a thinner slab gives -0.2 N/m.", "In r²SCAN+U (U = 2.4 eV on Ni) the crystal is a metal. Here it's relaxed and cut without the U, which our slabs keep only for closed shells, or for magnets with a clear gap. The slab's d or f electrons may still have settled in other orbitals than the crystal's, which isn't checked directly.", "The remaining notes are on the crystal's structure and ground state.", "A distortion to a lower symmetry strains the crystal by up to 0.3% and shifts atoms by up to 0.04 Å, which is averaged out in the structure that is given.", "Without a U, the gap in r²SCAN of a compound with moments on an open d shell can be several times too narrow."]}, "run_times": {"this_property": ["The learned potential PET-OMat, first guess at the structure, which DFT may not use (48 atoms): 12 s on 4 vCPUs (AMD EPYC).", "The learned potential PET-OMat, screening and relaxations of candidate slabs, 5 runs: from 11 s (at most 96 atoms) to 10 min (at most 200 atoms, 6 faces) on 16 vCPUs (AMD EPYC), summing to 25 min.", "r²SCAN relaxation in a fixed cell, 5 runs (spin-polarised, cell with vacuum): from 4.1 min (96 atoms, 6 k-points, 8 steps) to 12 min (144 atoms, 6 k-points, 10 steps) on 16 vCPUs (AMD EPYC), summing to 39 min.", "r²SCAN relaxation in a fixed cell (240 atoms, 6 k-points, spin-polarised, cell with vacuum, 9 steps): 16 min on 32 vCPUs (AMD EPYC).", "r²SCAN single point, 10 runs (spin-polarised): from 70 s (48 atoms, 4×4×4 k-mesh) to 6.5 min (144 atoms, 8 k-points, cell with vacuum) on 16 vCPUs (AMD EPYC), summing to 32 min.", "r²SCAN single point (240 atoms, 9 k-points, spin-polarised, cell with vacuum): 7.8 min on 32 vCPUs (AMD EPYC).", "r²SCAN single point with band energies, 4 runs (spin-polarised): from 15 s (24 atoms, 24 k-points, bands at 1 k-point) to 13 min (144 atoms, 8 k-points, bands at 17 k-points, cell with vacuum) on 16 vCPUs (AMD EPYC), summing to 26 min.", "r²SCAN single point with band energies (240 atoms, 9 k-points, bands at 14 k-points, spin-polarised, cell with vacuum): 14 min on 32 vCPUs (AMD EPYC).", "HSE06 single point with band energies (24 atoms, 24 k-points, bands at 6 k-points, spin-polarised): 2.4 min on 16 vCPUs (AMD EPYC).", "HSE06 single point, with its SCF unconverged, 3 runs (96 atoms, spin-polarised, cell with vacuum): from 28 min (9 k-points) to 1.8 h (6 k-points) on 32 vCPUs, summing to 2.8 h.", "HSE06 single point, unfinished (96 atoms, 9 k-points, spin-polarised, cell with vacuum): 13 h on 32 vCPUs (AMD EPYC).", "Together these used 542 vCPU-hours.", "These runs were for 3 cuts of its faces together."]}}